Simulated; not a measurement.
{"formula": "BaAgGaF6", "space_group": "P312", "property": "relaxed structure and formation energy", "method": {"name": "r²SCAN", "program": "dft", "known_error": "On oxides and halides in our tests, it missed measured formation enthalpies by 0.07 eV per atom and volumes by 1% on average. Its competing phases and elements may have used any of our builds. Put on one zero, their energies agreed within 0.13 meV per atom in nine of ten, but about one magnetic run in fifty ended in another state."}, "notes": ["The hull is built from a list of measured and predicted phases of these elements, in the same method. Most of those were relaxed by a learned potential and then loosely by DFT, which in a few left the potential's cell as it was.", "In our tests the cohesive energies of 22 transition metals missed by 0.4 eV per atom on average, and a compound carries its elements' errors in proportion.", "Our list of phases has no other structure of this formula, so none was compared.", "r²SCAN puts Cu's and Ag's filled d levels too high, so such a compound's gap is typically 1 to 2 eV too narrow, and can close."], "caution": "Some of these results are doubtful; see the notes after them.", "structure": {"cell": {"a": 5.794, "c": 5.236}, "sites": [["Ag", "1a", 0, 0, 0], ["Ba", "1d", "1/3", "2/3", 0.5], ["Ga", "1e", "2/3", "1/3", 0], ["F", "6l", 0.4003, 0.0627, 0.7918]], "relaxed_in": "r²SCAN", "before_relaxation": {"source": "a calculated one from the Alexandria database", "space_group": "P312", "cell": {"a": 5.881, "c": 5.321}, "sites": [["Ag", "1a", 0, 0, 0], ["Ba", "1d", "1/3", "2/3", 0.5], ["Ga", "1e", "2/3", "1/3", 0], ["F", "6l", 0.4003, 0.0615, 0.7914]]}}, "values": {"formation_energy_eV_per_atom": -2.951, "energy_above_hull_meV_per_atom": 51, "cohesive_energy_eV_per_atom": 4.4, "band_gap_eV": 3.26, "gap_is_direct": false, "least_direct_gap_eV": 3.28, "density_g_per_cm3": 4.68, "volume_Å3_per_atom": 16.92, "magnetic_order": "none", "dimensions_of_bonding": 3, "is_polar": false, "nearest_neighbours_Å": {"Ga–F": 1.9, "Ag–F": 2.42, "Ba–F": 2.62}, "neighbours": {"Ag": "6 F at 2.42 Å", "Ba": "6 F at 2.62 Å [BaF₆ octahedron, angles 81 to 102°]", "Ga": "6 F at 1.90 Å [GaF₆ octahedron]", "F": "1 Ga at 1.90 Å, 1 Ag at 2.42 Å and 1 Ba at 2.62 Å"}, "shortest_distances_of_other_pairs_Å": {"Ag–Ga": 3.35}, "lowest_mixture_of_other_formulas": [{"formula": "BaGaF5", "space_group": "P2_12_12_1", "share_of_atoms": 0.778, "formation_energy_eV_per_atom": -3.528, "structure_is_from": "the Materials Project"}, {"formula": "AgF", "space_group": "P6_3/mmc", "share_of_atoms": 0.222, "formation_energy_eV_per_atom": -1.159, "structure_is_from": "our own calculations"}], "energy_above_that_mixture_meV_per_atom": 51}, "notes_on_the_results": {"notes": ["A learned potential took the relaxation's first steps, and DFT finished it. Its relaxation looked for no distortion of lower symmetry, except any that an order of spins or orbitals brings. A separate calculation of its harmonic phonons, in the same method, gave an imaginary mode. That may mean that the crystal would distort at 0 K. These values are for the structure as given.", "Through its 6 F, Ag shares edges with 3 Ga, and corners with 6 Ba. Through its 6 F, Ba shares corners with 6 Ag and 6 Ga. Through its 6 F, Ga shares edges with 3 Ag, and corners with 6 Ba.", "The formation energy is relative to fcc Ag, bcc Ba, α-Ga and F₂ molecules.", "The AgF in the mixture lies 20 meV per atom below a measured form, which is in space group Fm-3m (COD 9008598).", "No moments survive from a start with parallel spins.", "The band gap is indirect, from A to Γ. The least direct gap lies at Γ."]}, "run_times": {"relaxation_and_ground_state": ["The learned potential PET-MAD, first guess at the structure, which DFT may not use (9 atoms): 11 s on 4 vCPUs (AMD EPYC).", "r²SCAN single point, 2 runs (9 atoms): 12 s (80 k-points, spin-polarised) and 16 s (7×7×7 k-mesh) on 4 vCPUs (AMD EPYC).", "r²SCAN relaxation (9 atoms, 80 k-points, 5 steps): 13 s on 4 vCPUs (AMD EPYC).", "r²SCAN single point with band energies, 2 runs (9 atoms, 80 k-points): 8 s (bands at 6 k-points) and 18 s (bands at 67 k-points) on 4 vCPUs (AMD EPYC).", "Together these used 5.2 vCPU-minutes."]}}